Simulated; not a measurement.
{"formula": "NbSi2", "space_group": "P6_222", "property": "relaxed structure and ground state", "method": {"name": "LAK", "program": "VASP 6.6.1", "in_general": "The crystal is relaxed with density functional theory in VASP, a plane-wave PAW code, using LAK, a meta-GGA functional, with spin. DFT starts from a learned potential's guess (PET-MAD or PET-OMat) where that lies near the starting structure, and from the starting structure too where the guess goes far. A few collinear magnetic orders are tried wherever a moment survives, and the relaxation keeps the starting symmetry unless such an order lowers it. All this is at 0 K, for perfectly ordered crystals, without zero-point energy, spin–orbit coupling, a Hubbard U or long-range dispersion forces. VASP gives the energies, forces and stresses, and our own optimiser moves the atoms and the cell, with the stress corrected for the finite cutoff."}, "values": {"volume_Å3_per_atom": 14.77, "density_g_per_cm3": 5.59, "formation_energy_eV_per_atom": -0.458, "band_gap_eV": 0.0, "magnetic_order": "none"}, "structure": {"cell": {"a": 4.823, "c": 6.598}, "sites": [["Nb", "3c", 0.5, 0, 0], ["Si", "6i", 0.1575, 0.315, 0]], "relaxed_in": "LAK", "starting_structure": "a measured one from the Crystallography Open Database", "before_relaxation": {"space_group": "P6_222", "cell": {"a": 4.797, "c": 6.592}, "sites": [["Nb", "3c", 0.5, 0, 0], ["Si", "6i", 0.1593, 0.3186, 0]]}}, "measured": ["Measured at an unlisted temperature: a = 4.797 Å and c = 6.592 Å (Materials Research Society Symposia Proceedings 646 N4.3.1, 2001; COD 1532204). The relaxed volume is 1.2% larger. In the measured cell, the relaxed fractional coordinates put every atom within 0.02 Å of its measured place."], "notes_on_the_results": {"notes": ["Relaxed NbSi₂: space group P6_222, 9 atoms in the primitive cell, 14.77 Å³ per atom, 5.59 g/cm³", "Neighbours: Nb has 10 Si (4 at 2.62, 4 at 2.75 and 2 at 2.86 Å) and 4 Nb at 3.26 Å. Si has 5 Si (2 at 2.56, 1 at 2.63 and 2 at 2.86 Å) and 5 Nb (2 at 2.62, 2 at 2.75 and 1 at 2.86 Å).", "Formation energy: −0.458 eV per atom, from bcc Nb (space group Im-3m) and Si (space group Fd-3m).", "Magnetism: no moments. No lower state came from starting with parallel spins.", "Band gap (LAK): none, so it is a metal. The density of states at the Fermi level, averaged over about 0.1 eV, is 0.33 per eV per atom."]}, "run_times": {"this_calculation": ["VASP, LAK single point, 4 runs (9 atoms): from 65 s (245 k-points, light settings) to 2.6 min (245 k-points, spin-polarised, light settings) on 4 vCPUs, summing to 6.7 min.", "The learned potential PET-OMat, finite-difference Hessian to precondition DFT's relaxation (9 atoms): 9 s on 4 vCPUs (AMD EPYC).", "VASP, LAK relaxation (9 atoms, 245 k-points, 3 steps): 3.9 min on 4 vCPUs (AMD EPYC).", "VASP, LAK single point with band energies (9 atoms, 384 k-points, bands at 100 k-points): 6.5 min on 4 vCPUs (AMD EPYC).", "Together these used 69 vCPU-minutes."]}}